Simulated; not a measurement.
{"formula": "Nb3Cr3C", "space_group": "Fd-3m", "property": "plasma frequency and Fermi velocity", "method": {"name": "r²SCAN", "program": "The DFT code and BoltzTraP2 26.3.1", "known_error": "In our tests on 28 metals, its plasma frequencies missed the measured ones by 13% in the median and were mostly too high, most of all in the magnets Fe and FeSn, at 1.7 and 2.6 times the measured."}, "notes": ["BoltzTraP2 interpolated the bands from 145 irreducible k-points. The sums over the Fermi surface are at 300 K, without spin–orbit coupling. The plasma frequency is Drude's, unscreened. All electrons are taken to have one mean free path λ, which isn't calculated. Correlations that make electrons heavier are left out.", "The remaining notes are on the crystal's structure and ground state.", "r²SCAN puts the magnetic metals Cr, Fe and Co too low in energy beside many of their compounds, so one that has been made can seem unstable, most of all where that element is among its competing phases."], "caution": "Some of these results are doubtful; see the notes after them.", "values": {"plasma_frequency_eV": 1.11, "rms_fermi_velocity_1e5_m_per_s": 2.11, "resistivity_times_mean_free_path_1e-16_ohm_m2": 94.6}, "structure": {"origin_choice": 2, "cell": {"a": 11.498}, "sites": [["Nb", "48f", 0.4326, 0.125, 0.125], ["Cr", "16c", 0, 0, 0], ["Cr", "32e", 0.2034, 0.2034, 0.2034], ["C", "16d", 0.5, 0.5, 0.5]], "relaxed_in": "r²SCAN", "starting_structure": "a calculated one from the Materials Project"}, "ground_state": {"method": "r²SCAN", "program": "dft", "energy_above_hull_meV_per_atom": 139, "magnetic_order": "none"}, "notes_on_the_results": {"notes": ["In this method it has few carriers, whose number rests on a slight overlap of the bands, so these figures are only rough."]}, "run_times": {"this_property": ["r²SCAN single point with band energies, 7 runs (28 atoms, 5×5×5 k-mesh): from 12 s (bands at 16 k-points) to 91 s (bands at 320 k-points) on 16 vCPUs (AMD EPYC), summing to 6.0 min.", "BoltzTraP2, band interpolation and Boltzmann transport, 4 runs (28 atoms, 16 bands): from 3 s (29 irreducible k-points) to 4 s (145 irreducible k-points) on 4 vCPUs (AMD EPYC), summing to 15 s.", "Together these used 96 vCPU-minutes."]}}